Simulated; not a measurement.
{"material": "Pm-3m ThTe(100) on Fm-3m VN(100)", "family": "joints between two conductors", "design": {"substrate": "VN", "film": "ThTe", "fit": 1}, "method": "One abrupt interface between two stoichiometric slabs in vacuum, at 0 K, with the film strained to the substrate. Indices are on the axes of each space group's standard setting. Each crystal was relaxed beforehand in r²SCAN+rVV10 in VASP. The learned potential PET-MAD ranked its faces and endings, and with D3 chose the arrangement, and but for magnetic metals and some other magnets set the film's thinning and inner displacements and each slab's far face, which DFT holds as they are. r²SCAN+rVV10 in our DFT code (PAW, 480 eV, dipole correction) relaxed up to 6 Å on each side of the interface, and the same atoms of each slab alone, for up to three pairs of endings. The values are those of the pair with the highest work of separation less the cost of its two cuts, which is the potential's less what the bare slabs gain in DFT.", "check_against_measurements": {"summary": "The works were compared with published values for 30 pairs. The 6 pairs of solid elements, whose values rest on estimated surface energies, were 0.27 J/m² off (root mean square), but the 24 of a metal on a carbide, nitride or boride, mostly measured as liquid drops and then raised by 28% (the median by which the solid metals' calculated surface energies exceed their liquids' measured surface tensions), were 1.3 J/m² too high on average, and their differences hardly beat predicting none (1.15 against 1.26 J/m²). The work functions of 41 faces, nearly all of elements, were 0.31 eV off, and 0.11 eV too low on average. Works between other compounds, and the distance, are unchecked. About a fifth of the library was added after this comparison: most of its magnets, ordered alloys and semimetals, every crystal of over 24 atoms, and those with Pr, Nd or a noble gas.", "properties": {"work of separation": {"bar": "missed, with an error in a change of 1.18 J/m², against a bar of 0.45 and 1.44 for predicting no change", "least_change_taken_as_resolved": "1.45 J/m²"}, "contact potential": {"bar": "missed, with an error in a change of 0.41 eV, against a bar of 0.30 and 0.82 for predicting no change", "least_change_taken_as_resolved": "0.45 eV"}}}, "warnings": ["VN is taken to have no magnetic order, and so has no spin here, whether or not r²SCAN would give it a moment.", "Nothing tests how far the two crystals would react in time, or whether this interface could be grown. Other faces, endings or oxygen contents can give very different values."], "caution": "Some of these results are doubtful; see the notes after them.", "substrate": {"formula": "VN", "space_group": "Fm-3m", "lattice_lengths_A": [4.099, 4.099, 4.099], "face": "(100)", "cells_in_the_ending": 1, "outer_planes_before_relaxing": "VN, VN at 2.0 Å", "on_the_relaxed_bare_face": "each element's outermost atom lies at a depth of 0.0 Å for N and 0.3 Å for V", "bare_work_function_eV": 3.77}, "film": {"formula": "ThTe", "space_group": "Pm-3m", "lattice_lengths_A": [3.852, 3.852, 3.852], "face": "(100)", "cells_in_the_ending": 1, "outer_planes_before_relaxing": "Th, Te at 1.9 Å", "on_the_relaxed_bare_face": "each element's outermost atom lies at a depth of 0.0 Å for Th and 1.8 Å for Te", "note": "The lattice lengths are the unstrained crystal's, and the bare levels the strained film's.", "bare_work_function_eV": 3.97}, "fit": "5 cells of ThTe(100) on 9 of VN(100), with [02-1] along [011], in 75.6 Å² and 138 atoms; the film is strained by +1.0% and +1.0% in the plane and −0.6% along its normal", "values": {"work_of_separation_J_per_m2": 2.95, "shortest_distance_across_A": 2.3, "contact_potential_eV": 0.2}, "standard_errors": {}, "definitions": {"work_of_separation_J_per_m2": "The energy to part the interface into two relaxed slabs, with the film still strained.", "shortest_distance_across_A": "The shortest distance between an atom of the substrate and one of the film.", "contact_potential_eV": "The film's work function less the substrate's, on the bare faces that join."}, "search": ["the learned potential PET-MAD, with D3's dispersion, relaxed 32 placings of 2 pairs of endings, and has a work of separation of 2.84 J/m² for this one", "VN ends, before relaxing and in one cell of its face, in VN, VN at 2.0 Å", "ThTe ends, before relaxing and in one cell of its face, in Th, Te at 1.9 Å"], "other_endings": [], "bonding": "shortest distance across 2.30 Å (Th–N, the film's atom first); contacts within 1.17 times their covalent radii and 0.7 Å of both atoms' shortest: Th–N 13.2 per nm² at 2.30–2.93 Å, Th–V 5.3 per nm² at 2.73–2.97 Å", "structure": {"cell_A": [[8.696, 0.0, 0.0], [0.0, 8.696, 0.0], [0.0, 0.0, 35.84]], "symbols": "V N V N V N V N V N V N V N V N V N V N V N V N V N V N V N V N V N V N V N V N V N V N V N V N V N V N V N V N V N V N V N V N V N V N V N V N V N V N V N V N V N V N V N V N V N V N V N V N V N V N V N V N V N V N Te Th Te Th Te Th Te Th Te Th Te Th Te Th Te Th Te Th Te Th Te Th Te Th Te Th Te Th Te Th", "substrate_atoms": 108, "positions_from_the_learned_potential_A": [[1.45, 1.45, 7.15], [0.0, 2.9, 6.9], [0.0, 8.69, 8.95], [1.45, 1.45, 9.06], [1.45, 1.45, 11.09], [0.0, 0.0, 11.09], [0.07, 8.49, 13.03], [1.52, 1.24, 13.16], [1.58, 1.28, 15.3], [0.04, 8.53, 15.17], [8.55, 8.32, 17.14], [1.42, 1.21, 17.29], [1.45, 4.35, 7.15], [0.0, 5.8, 6.9], [0.0, 2.9, 8.95], [1.45, 4.35, 9.06], [1.45, 4.35, 11.09], [-0.0, 2.9, 11.09], [0.03, 2.54, 13.0], [1.45, 4.12, 13.13], [1.44, 4.17, 15.2], [0.05, 2.66, 15.09], [8.69, 2.82, 17.07], [1.47, 4.12, 17.36], [1.45, 7.25, 7.15], [0.0, 0.0, 6.9], [0.0, 5.79, 8.95], [1.45, 7.24, 9.06], [1.45, 7.25, 11.09], [-0.0, 5.8, 11.09], [8.64, 5.51, 13.01], [1.45, 7.02, 13.15], [1.37, 7.03, 15.3], [8.67, 5.58, 15.1], [0.19, 5.57, 17.07], [1.52, 7.05, 17.29], [4.35, 1.45, 7.15], [2.9, 2.9, 6.9], [2.9, 8.69, 8.95], [4.35, 1.45, 9.06], [4.35, 1.45, 11.09], [2.9, -0.0, 11.09], [2.9, 8.39, 13.01], [4.36, 1.2, 13.18], [4.33, 1.26, 15.31], [2.9, 8.47, 15.18], [3.09, 8.63, 17.14], [4.43, 1.3, 17.55], [4.35, 4.35, 7.15], [2.9, 5.8, 6.9], [2.9, 2.9, 8.95], [4.35, 4.35, 9.06], [4.35, 4.35, 11.09], [2.9, 2.9, 11.09], [3.0, 2.67, 13.02], [4.4, 4.16, 13.16], [4.37, 4.27, 15.3], [2.95, 2.74, 15.1], [2.76, 2.67, 17.07], [4.39, 4.09, 17.29], [4.35, 7.25, 7.15], [2.9, 0.0, 6.9], [2.9, 5.79, 8.95], [4.35, 7.24, 9.06], [4.35, 7.25, 11.09], [2.9, 5.8, 11.09], [2.91, 5.51, 13.02], [4.36, 7.01, 13.18], [4.35, 7.03, 15.31], [2.89, 5.62, 15.1], [2.91, 5.41, 17.07], [4.31, 7.1, 17.55], [7.25, 1.45, 7.15], [5.8, 2.9, 6.9], [5.8, 8.69, 8.95], [7.25, 1.45, 9.06], [7.25, 1.45, 11.09], [5.8, -0.0, 11.09], [5.81, 8.38, 13.01], [7.24, 1.23, 13.17], [7.27, 1.28, 15.3], [5.81, 8.5, 15.05], [5.81, 8.48, 16.92], [7.33, 1.17, 17.56], [7.25, 4.35, 7.15], [5.8, 5.8, 6.9], [5.8, 2.9, 8.95], [7.25, 4.35, 9.06], [7.25, 4.35, 11.09], [5.8, 2.9, 11.09], [5.76, 2.62, 13.02], [7.26, 4.09, 13.15], [7.29, 4.05, 15.3], [5.79, 2.72, 15.18], [5.97, 2.51, 17.14], [7.25, 4.19, 17.29], [7.25, 7.25, 7.15], [5.8, 0.0, 6.9], [5.8, 5.79, 8.95], [7.25, 7.24, 9.06], [7.25, 7.25, 11.09], [5.8, 5.8, 11.09], [5.89, 5.56, 13.02], [7.3, 7.05, 13.17], [7.29, 7.06, 15.31], [5.86, 5.59, 15.17], [5.66, 5.76, 17.14], [7.2, 6.98, 17.54], [4.95, 5.87, 28.94], [5.82, 8.47, 27.24], [4.95, 5.87, 25.2], [5.82, 8.49, 23.32], [4.9, 5.93, 21.41], [5.82, 8.49, 19.58], [6.68, 2.39, 28.94], [7.56, 4.99, 27.24], [6.69, 2.39, 25.2], [7.55, 4.99, 23.36], [6.74, 2.35, 21.41], [7.48, 4.88, 19.55], [1.47, 4.13, 28.94], [2.34, 6.73, 27.24], [1.47, 4.13, 25.2], [2.32, 6.75, 23.36], [1.47, 4.14, 21.34], [2.21, 6.82, 19.56], [3.21, 0.65, 28.94], [4.08, 3.25, 27.24], [3.21, 0.66, 25.2], [4.09, 3.29, 23.36], [3.27, 0.71, 21.41], [4.16, 3.41, 19.55], [8.42, 7.61, 28.94], [0.6, 1.51, 27.24], [8.43, 7.61, 25.2], [0.62, 1.52, 23.36], [8.38, 7.56, 21.41], [0.73, 1.45, 19.55]], "relaxed_positions_A": [[1.45, 1.45, 7.15], [0.0, 2.9, 6.9], [0.0, 8.69, 8.95], [1.45, 1.45, 9.06], [1.45, 1.45, 11.09], [0.0, 0.0, 11.09], [-0.08, 8.56, 13.04], [1.37, 1.32, 13.19], [1.42, 1.43, 15.36], [-0.01, 8.65, 15.23], [8.38, 8.38, 17.23], [1.32, 1.34, 17.38], [1.45, 4.35, 7.15], [0.0, 5.8, 6.9], [0.0, 2.9, 8.95], [1.45, 4.35, 9.06], [1.45, 4.35, 11.09], [0.0, 2.9, 11.09], [0.16, 2.88, 13.07], [1.42, 4.41, 13.15], [1.48, 4.31, 15.21], [-0.02, 2.88, 15.15], [8.69, 2.96, 17.09], [1.41, 4.28, 17.36], [1.45, 7.25, 7.15], [0.0, 0.0, 6.9], [0.0, 5.79, 8.95], [1.45, 7.24, 9.06], [1.45, 7.25, 11.09], [0.0, 5.8, 11.09], [8.68, 5.96, 13.06], [1.48, 7.22, 13.18], [1.4, 7.26, 15.4], [8.68, 5.78, 15.15], [-0.01, 5.87, 17.1], [1.56, 7.21, 17.4], [4.35, 1.45, 7.15], [2.9, 2.9, 6.9], [2.9, 8.69, 8.95], [4.35, 1.45, 9.06], [4.35, 1.45, 11.09], [2.9, 0.0, 11.09], [2.84, 8.66, 13.08], [4.32, 1.42, 13.08], [4.28, 1.5, 15.07], [2.87, 8.68, 15.22], [3.05, 8.83, 17.17], [4.43, 1.53, 18.08], [4.35, 4.35, 7.15], [2.9, 5.8, 6.9], [2.9, 2.9, 8.95], [4.35, 4.35, 9.06], [4.35, 4.35, 11.09], [2.9, 2.9, 11.09], [2.67, 2.83, 13.04], [4.25, 4.24, 13.18], [4.37, 4.34, 15.29], [2.88, 2.88, 15.12], [2.81, 2.73, 17.09], [4.37, 4.25, 17.35], [4.35, 7.25, 7.15], [2.9, 0.0, 6.9], [2.9, 5.79, 8.95], [4.35, 7.24, 9.06], [4.35, 7.25, 11.09], [2.9, 5.8, 11.09], [3.0, 5.74, 13.08], [4.33, 7.23, 13.16], [4.35, 7.24, 15.34], [2.89, 5.81, 15.2], [2.9, 5.47, 17.13], [4.45, 7.32, 17.54], [7.25, 1.45, 7.15], [5.8, 2.9, 6.9], [5.8, 8.69, 8.95], [7.25, 1.45, 9.06], [7.25, 1.45, 11.09], [5.8, 0.0, 11.09], [5.9, 8.65, 13.08], [7.24, 1.46, 13.13], [7.29, 1.37, 15.25], [5.76, 8.7, 15.05], [5.58, 8.98, 16.89], [7.23, 1.34, 17.47], [7.25, 4.35, 7.15], [5.8, 5.8, 6.9], [5.8, 2.9, 8.95], [7.25, 4.35, 9.06], [7.25, 4.35, 11.09], [5.8, 2.9, 11.09], [5.77, 3.02, 13.1], [7.28, 4.34, 13.14], [7.2, 4.35, 15.25], [5.8, 2.88, 15.15], [5.78, 2.78, 17.08], [7.2, 4.35, 17.33], [7.25, 7.25, 7.15], [5.8, 0.0, 6.9], [5.8, 5.79, 8.95], [7.25, 7.24, 9.06], [7.25, 7.25, 11.09], [5.8, 5.8, 11.09], [5.69, 5.64, 13.05], [7.16, 7.17, 13.16], [7.21, 7.23, 15.23], [5.77, 5.78, 15.17], [6.02, 6.11, 17.13], [7.47, 6.87, 18.4], [4.99, 5.85, 29.08], [5.86, 8.46, 27.38], [5.0, 5.86, 25.34], [5.87, 8.46, 23.45], [4.98, 5.9, 21.52], [5.97, 8.36, 19.52], [6.73, 2.37, 29.08], [7.6, 4.98, 27.38], [6.74, 2.38, 25.34], [7.61, 4.98, 23.5], [6.74, 2.3, 21.54], [7.56, 4.86, 19.66], [1.51, 4.11, 29.08], [2.38, 6.72, 27.38], [1.52, 4.12, 25.34], [2.39, 6.74, 23.49], [1.51, 4.14, 21.55], [2.24, 6.89, 19.59], [3.25, 0.63, 29.08], [4.12, 3.24, 27.38], [3.26, 0.64, 25.34], [4.13, 3.25, 23.48], [3.28, 0.66, 21.57], [4.12, 3.31, 19.63], [8.47, 7.59, 29.08], [0.64, 1.5, 27.38], [8.48, 7.6, 25.34], [0.66, 1.51, 23.49], [8.48, 7.59, 21.62], [0.76, 1.47, 19.61]], "largest_force_eV_per_A": 0.077}, "notes_on_the_results": {"warnings": ["The joined cell has rearranged, moving an atom of N in VN by 1.2 Å, and another search could end elsewhere."]}, "run_times": ["structure search with the learned potential PET-MAD and D3 (138 atoms): 230 s on 16 vCPUs (Intel Xeon).", "r²SCAN+rVV10 relaxation of a slab in our DFT code, 4 runs (30 to 138 atoms): 39 to 1,288 s each on 16 vCPUs (Intel Xeon).", "r²SCAN+rVV10 single point of a slab in our DFT code, 3 runs (30 to 138 atoms): 21 to 383 s each on 16 vCPUs (Intel Xeon)."]}